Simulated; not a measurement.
{"formula": "C7H9Cl3GaN", "space_group": "P-1", "property": "electric field gradients and quadrupole couplings", "method": {"name": "r²SCAN+rVV10", "program": "dft", "known_error": "In our tests on 74 crystals, 83 quadrupole couplings of various elements lay typically 10% from the measured ones, and within 25% four times in five, though small ones can be far off."}, "notes": ["The gradients are for atoms at rest. Vzz is the tensor's principal value of largest size. A coupling is the size of eQVzz/h, for the isotope's tabulated quadrupole moment Q (Stone, IAEA, INDC(NDS)-0833, 2021). A site's number counts its element's sites in the structure's order.", "Our tests had no ²H, and no ¹⁴N in a molecule. Where water or a CH₃, NH₃ or NH₄ group turns, a measured coupling is an average, and can be far smaller.", "The remaining notes are on the crystal's structure and ground state.", "In a crystal of molecules, the gap in r²SCAN+rVV10 was typically 35 to 45% narrower than by G₀W₀ in our tests."], "caution": "Some of these results are doubtful; see the notes after them.", "values": {"sites": {"N": {"Vzz_1e21_V_per_m2": -3.53, "asymmetry": 0.27, "isotope": "14N", "quadrupole_coupling_size_MHz": 1.74, "highest_NQR_line_MHz": 1.42}, "H1": {"Vzz_1e21_V_per_m2": 2.78, "asymmetry": 0.05, "isotope": "2H", "quadrupole_coupling_size_MHz": 0.192, "highest_NQR_line_MHz": 0.146}, "H2": {"Vzz_1e21_V_per_m2": 2.72, "asymmetry": 0.11, "isotope": "2H", "quadrupole_coupling_size_MHz": 0.188, "highest_NQR_line_MHz": 0.146}, "H3": {"Vzz_1e21_V_per_m2": 2.8, "asymmetry": 0.04, "isotope": "2H", "quadrupole_coupling_size_MHz": 0.193, "highest_NQR_line_MHz": 0.147}, "H4": {"Vzz_1e21_V_per_m2": 2.77, "asymmetry": 0.04, "isotope": "2H", "quadrupole_coupling_size_MHz": 0.192, "highest_NQR_line_MHz": 0.146}, "H5": {"Vzz_1e21_V_per_m2": 2.75, "asymmetry": 0.03, "isotope": "2H", "quadrupole_coupling_size_MHz": 0.19, "highest_NQR_line_MHz": 0.144}, "H6": {"Vzz_1e21_V_per_m2": 2.77, "asymmetry": 0.04, "isotope": "2H", "quadrupole_coupling_size_MHz": 0.192, "highest_NQR_line_MHz": 0.146}, "H7": {"Vzz_1e21_V_per_m2": 2.76, "asymmetry": 0.03, "isotope": "2H", "quadrupole_coupling_size_MHz": 0.191, "highest_NQR_line_MHz": 0.145}, "H8": {"Vzz_1e21_V_per_m2": 2.75, "asymmetry": 0.11, "isotope": "2H", "quadrupole_coupling_size_MHz": 0.19, "highest_NQR_line_MHz": 0.148}, "H9": {"Vzz_1e21_V_per_m2": 2.79, "asymmetry": 0.03, "isotope": "2H", "quadrupole_coupling_size_MHz": 0.193, "highest_NQR_line_MHz": 0.146}, "Ga": {"Vzz_1e21_V_per_m2": -1.02, "asymmetry": 0.35, "isotope": "69Ga", "quadrupole_coupling_size_MHz": 4.22, "highest_NQR_line_MHz": 2.15}, "C1": {"Vzz_1e21_V_per_m2": -2.79, "asymmetry": 0.72}, "C2": {"Vzz_1e21_V_per_m2": 3.31, "asymmetry": 0.08}, "C3": {"Vzz_1e21_V_per_m2": 3.51, "asymmetry": 0.09}, "C4": {"Vzz_1e21_V_per_m2": 1.11, "asymmetry": 0.26}, "C5": {"Vzz_1e21_V_per_m2": 3.21, "asymmetry": 0.13}, "C6": {"Vzz_1e21_V_per_m2": -2.81, "asymmetry": 0.84}, "C7": {"Vzz_1e21_V_per_m2": 1.01, "asymmetry": 0.42}, "Cl1": {"Vzz_1e21_V_per_m2": 17.4, "asymmetry": 0.03, "Vzz_axis": "along a (towards a neighbouring Ga)", "isotope": "35Cl", "quadrupole_coupling_size_MHz": 34.3, "highest_NQR_line_MHz": 17.2}, "Cl2": {"Vzz_1e21_V_per_m2": 17.1, "asymmetry": 0.1, "Vzz_axis": "towards a neighbouring Ga", "isotope": "35Cl", "quadrupole_coupling_size_MHz": 33.8, "highest_NQR_line_MHz": 16.9}, "Cl3": {"Vzz_1e21_V_per_m2": 17.7, "asymmetry": 0.04, "Vzz_axis": "towards a neighbouring Ga", "isotope": "35Cl", "quadrupole_coupling_size_MHz": 35.0, "highest_NQR_line_MHz": 17.5}}}, "structure": {"cell": {"a": 6.82, "b": 9.08, "c": 9.377, "alpha": 89.23, "beta": 71.87, "gamma": 71.37}, "sites": [["N", "2i", 0.1293, 0.122, 0.2417], ["H", "2i", 0.0608, 0.5534, 0.3028], ["H", "2i", 0.1018, 0.8121, 0.8681], ["H", "2i", 0.1531, 0.3984, 0.8876], ["H", "2i", 0.2513, 0.5468, 0.9282], ["H", "2i", 0.3613, 0.4417, 0.7491], ["H", "2i", 0.3234, 0.4841, 0.4392], ["H", "2i", 0.3495, 0.3056, 0.5242], ["H", "2i", 0.3554, 0.0714, 0.3548], ["H", "2i", 0.4609, 0.6897, 0.6503], ["Ga", "2i", 0.153, 0.9013, 0.2221], ["C", "2i", 0.012, 0.7699, 0.8105], ["C", "2i", 0.0441, 0.612, 0.7897], ["C", "2i", 0.0803, 0.4308, 0.2853], ["C", "2i", 0.2099, 0.4941, 0.8427], ["C", "2i", 0.228, 0.3193, 0.3381], ["C", "2i", 0.2463, 0.1641, 0.3144], ["C", "2i", 0.3664, 0.3584, 0.4176], ["Cl", "2i", 0.1647, 0.1028, 0.7744], ["Cl", "2i", 0.2402, 0.8024, 0.4145], ["Cl", "2i", 0.4083, 0.7882, 0.0147]], "relaxed_in": "r²SCAN+rVV10", "starting_structure": "a measured one from the Crystallography Open Database"}, "ground_state": {"method": "r²SCAN+rVV10", "program": "dft", "energy_above_hull_meV_per_atom": 104, "magnetic_order": "none"}, "notes_on_the_results": {"notes": ["By Löwdin's projections, Cl1's p orbital along the axis of Vzz holds 1.63 electrons, and the two across it 1.92 each on average; Cl2's p orbital along the axis of Vzz holds 1.63 electrons, and the two across it 1.92 each on average; Cl3's p orbital along the axis of Vzz holds 1.63 electrons, and the two across it 1.92 each on average. These counts move charge from anions to cations, so they compare only between sites with like neighbours, and to about 0.03 electron. In our tests such counts followed large changes of a gradient, but not always those of about 10%.", "Where the asymmetry is near 1, Vzz's sign and axis say little.", "The remaining notes are on the crystal's structure and ground state.", "Its volume ends 6% smaller than in the measured structure from which it began. The calculation leaves out thermal and zero-point expansion."]}, "run_times": {"this_property": ["r²SCAN+rVV10 single point with electric field gradients (42 atoms, 90 k-points): 20 s on 16 vCPUs (AMD EPYC).", "r²SCAN+rVV10 single point (42 atoms, 90 k-points): 27 s on 16 vCPUs (AMD EPYC).", "Together these used 13 vCPU-minutes."]}}